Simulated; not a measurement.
{"material": "V on AlGaSb₂(001)", "family": "semiconductors under one contact", "design": {"semiconductor": "AlGaSb2", "face": "(001)", "contact": "V"}, "name": "V on AlGaSb₂(001)", "semiconductor": "AlGaSb2", "semiconductor_face": "(001)", "contact": "V", "contact_structure": "bcc", "contact_space_group": "Im-3m", "spin": "none, so any magnetic order is left out", "terminating_element": null, "segregated_element": null, "method": "Periodic cells of alternating semiconductor and contact, each with two interfaces and its own orientation of the contact, which takes the strain. The learned potential PET-MAD chose each cell's endings and arrangement. Our DFT code then relaxed all but the semiconductor's middle in r²SCAN (PAW, 480 eV). A barrier joins r²SCAN's Fermi level to the bulk's HSE06 band edges through the electrostatic potential in that middle, with spin–orbit coupling in the valence edge. It and the interface energy are means of the cell's two interfaces. The interface energy is against the bulk semiconductor and the strained contact, whose strain energy is the learned potential's, at the chemical potentials given, which are in the middle of any range that is left free, and against the pure element for any added atoms. That with no reservoir has each cell at the potentials that favour it least, of those that the two crystals allow with the difference between the two mixed elements held as given. A relaxation has settled once its forces are under 0.12 eV/Å and the next step promises under 0.03 eV, or once they are under 0.35 eV/Å and two steps have gained under 0.03 eV.", "check_against_measurements": {"summary": "The calculated electron barriers were compared with 84 published values, for cleanly laid metals and a few silicides on 16 semiconductors, and their difference between two semiconductors under one contact was 0.42 eV off (root mean square), or 0.38 eV without two partly finished cases. Diamond, SiC, GaN and ZnO were then set aside, as their barriers had been 0.6 to 1.2 eV off in separate checks of changing the contact, and on the other eleven it was 0.30 eV off, against 0.58 eV for predicting none, with barriers that were 0.16 eV too low on average, and nearly 0.4 eV on ZnS, ZnTe and CdTe. The difference between two contacts on one III–V crystal was worse than predicting none, and so was that between two nitrides or other such compounds on Si or Ge. On Ge, counting a later comparison, six of the seven contacts that were calculated under 0.35 eV measure 0.49 to 0.60. The ordered alloys, InAs, GaSb, AlSb, AlP, BP, BAs, BeTe, CdSe, the polar faces of CdS, compound contacts on any of these but Si and Ge, hole barriers, interface energies and the effect of changing the face are unchecked.", "properties": {"electron barrier": {"bar": "missed, with an error in a change of 0.42 eV, against a bar of 0.40 and 1.50 for predicting no change, once two partly finished cases are counted", "least_change_taken_as_resolved": "0.45 eV"}}, "failed": {"a barrier's change between two contacts on one III–V crystal": "an error in a change of 0.22 eV, against a bar of 0.40 and 0.17 for predicting no change", "a barrier's change between two nitrides or other such compounds on Si or Ge": "an error in a change of 0.36 eV, against a bar of 0.40 and 0.26 for predicting no change"}}, "notes": ["every interface is clean and at 0 K; the search lets the outer 3 to 4 Å of each crystal mix, which for a reactive metal can take up most or all of the contact, as that may be only 11 Å thick", "the search is short and can miss the lowest arrangement, and the barriers have no image lowering or band bending", "the k-mesh is shifted to leave out the zone's centre, so states at a band's very edge aren't sampled; a negative barrier means that the Fermi level lies in the band, and its size is rough", "VASP supplied the band edges' small steps from the k-mesh to the true extrema, and the spin–orbit shift", "the two mixed elements' chemical potentials differ as the energies of formation of AlSb and GaSb do, or as nearly as the contact allows", "AlGaSb₂ is an ordered crystal, which stands for the alloy with equal parts", "a parent compound's calculated gap is 0.2 to 0.4 eV too narrow, so this crystal's is probably narrower than the real alloy's"], "caution": "Some of these results are doubtful; see the notes after them.", "electron_barrier_eV": 0.51, "hole_barrier_eV": 0.33, "hse06_band_gap_eV": 0.85, "interface_energy_J_per_m2": 0.73, "interface_energy_with_no_reservoir_J_per_m2": 0.75, "values_are": "means over the cells", "cells_without_a_result": 0, "barrier_standard_error_eV": 0.07, "barrier_standard_error_is": "from the 0.14 eV by which such a contact's cells usually scatter", "chemical_potentials_against_the_elements_eV": {"Al": -0.3, "Ga": -0.23, "Sb": -0.23, "V": 0.0}, "cells": [{"contact_face": "(100)", "contact_strains_percent": [3.3, 3.3], "area_angstrom2": 38.0, "formula": "Al8Ga9Sb17V34", "electron_barrier_eV": 0.57, "hole_barrier_eV": 0.28, "interface_energy_J_per_m2": 0.44, "k_mesh": [4, 4, 1], "largest_force_eV_per_angstrom": 0.05, "relaxation_settled": true, "thickest_mixed_layer_angstrom": 0.1, "contact_atoms": 34, "contact_atoms_over_3.6_angstrom_from_the_semiconductors": 18, "structure_from_the_learned_potential": {"lattice_angstrom": [[4.358, 4.358, 0.0], [-4.358, 4.358, 0.0], [0.02, 2.188, 37.133]], "species": ["V", "V", "V", "V", "V", "V", "V", "V", "V", "V", "V", "V", "Ga", "Al", "Sb", "Sb", "Al", "Sb", "Sb", "Ga", "Ga", "Sb", "Sb", "Al", "Al", "Sb", "Sb", "Ga", "Ga", "Sb", "Sb", "Al", "Al", "Sb", "Sb", "Ga", "Ga", "Sb", "Sb", "Al", "Al", "Sb", "Sb", "Ga", "Sb", "V", "V", "Ga", "V", "V", "V", "V", "V", "V", "V", "V", "V", "V", "V", "V", "V", "V", "V", "V", "V", "V", "V", "V"], "cartesian_positions_angstrom": [[2.165, 6.53, -16.393], [-0.015, 4.352, -16.358], [4.343, 4.35, -16.359], [2.164, 2.172, -16.336], [-0.021, 6.535, -14.879], [-2.187, 4.374, -14.869], [2.171, 4.338, -14.869], [0.002, 2.178, -14.837], [2.167, 6.538, -13.65], [0.004, 8.71, -13.56], [0.003, 4.365, -13.559], [2.171, 2.179, -13.406], [0.053, 6.538, -12.092], [-0.087, 2.18, -12.023], [2.182, 4.471, -11.824], [-2.178, 4.25, -11.825], [-2.151, 6.543, -10.25], [0.272, 6.539, -9.213], [-0.219, 2.179, -9.212], [-0.002, -0.005, -7.707], [-0.002, 4.364, -7.707], [2.179, 4.358, -6.152], [-2.179, 4.358, -6.152], [2.179, 2.179, -4.608], [2.179, 6.537, -4.608], [0.0, 6.537, -3.064], [0.0, 2.179, -3.064], [0.0, 0.0, -1.532], [0.0, 4.358, -1.532], [2.179, 4.358, 0.0], [-2.179, 4.358, 0.0], [2.179, 2.179, 1.544], [2.179, 6.537, 1.544], [0.0, 6.537, 3.088], [0.0, 2.179, 3.088], [0.0, 0.0, 4.62], [0.0, 4.358, 4.62], [2.179, 4.358, 6.152], [-2.179, 4.358, 6.152], [2.183, 2.187, 7.706], [2.182, 6.528, 7.706], [0.006, 1.991, 9.24], [0.008, 6.714, 9.241], [-0.155, 4.352, 10.506], [2.28, 4.353, 11.908], [-0.003, 2.072, 12.028], [0.001, 6.642, 12.029], [-2.282, 4.351, 12.125], [-0.024, 4.353, 13.397], [-2.184, 6.523, 13.498], [-2.186, 2.182, 13.5], [-4.336, 4.355, 13.564], [-0.002, 6.517, 14.856], [-0.002, 2.188, 14.856], [2.148, 4.353, 14.902], [-2.152, 4.353, 14.952], [0.003, 4.353, 16.366], [2.178, 2.183, 16.379], [2.177, 6.523, 16.38], [4.35, 4.354, 16.399], [-2.176, 4.355, 17.862], [-0.001, 2.178, 17.843], [-0.001, 6.53, 17.843], [2.174, 4.355, 17.862], [4.354, 4.357, 19.291], [2.18, 6.529, 19.29], [2.181, 2.185, 19.29], [0.008, 4.357, 19.299]]}, "structure_relaxed_in_r2scan": {"lattice_angstrom": [[4.358, 4.358, 0.0], [-4.358, 4.358, 0.0], [-0.007, 2.83, 36.755]], "species": ["V", "V", "V", "V", "V", "V", "V", "V", "V", "V", "V", "V", "Ga", "Al", "Sb", "Sb", "Al", "Sb", "Sb", "Ga", "Ga", "Sb", "Sb", "Al", "Al", "Sb", "Sb", "Ga", "Ga", "Sb", "Sb", "Al", "Al", "Sb", "Sb", "Ga", "Ga", "Sb", "Sb", "Al", "Al", "Sb", "Sb", "Ga", "Sb", "V", "V", "Ga", "V", "V", "V", "V", "V", "V", "V", "V", "V", "V", "V", "V", "V", "V", "V", "V", "V", "V", "V", "V"], "cartesian_positions_angstrom": [[2.178, 6.445, -16.264], [0.001, 4.279, -16.218], [4.352, 4.279, -16.226], [2.178, 2.085, -16.23], [-0.016, 6.507, -14.768], [-2.183, 4.343, -14.783], [2.173, 4.314, -14.757], [0.005, 2.147, -14.737], [2.164, 6.539, -13.61], [-0.007, 8.712, -13.56], [-0.004, 4.356, -13.553], [2.174, 2.179, -13.474], [0.046, 6.531, -11.965], [-0.079, 2.17, -11.922], [2.173, 4.419, -11.725], [-2.188, 4.295, -11.725], [-2.145, 6.535, -10.085], [0.32, 6.545, -9.19], [-0.249, 2.186, -9.179], [-0.001, -0.001, -7.684], [-0.001, 4.372, -7.684], [2.179, 4.358, -6.152], [-2.179, 4.358, -6.152], [2.179, 2.179, -4.608], [2.179, 6.537, -4.608], [0.0, 6.537, -3.064], [0.0, 2.179, -3.064], [0.0, 0.0, -1.532], [0.0, 4.358, -1.532], [2.179, 4.358, 0.0], [-2.179, 4.358, 0.0], [2.179, 2.179, 1.544], [2.179, 6.537, 1.544], [0.0, 6.537, 3.088], [0.0, 2.179, 3.088], [0.0, 0.0, 4.62], [0.0, 4.358, 4.62], [2.179, 4.358, 6.152], [-2.179, 4.358, 6.152], [2.192, 2.186, 7.697], [2.188, 6.525, 7.693], [0.008, 1.985, 9.229], [0.014, 6.655, 9.249], [-0.193, 4.309, 10.504], [2.306, 4.27, 11.776], [-0.003, 2.042, 11.985], [0.007, 6.562, 11.994], [-2.329, 4.279, 12.066], [-0.022, 4.273, 13.311], [-2.201, 6.453, 13.452], [-2.202, 2.101, 13.433], [-4.355, 4.28, 13.571], [-0.001, 6.429, 14.752], [-0.004, 2.128, 14.753], [2.153, 4.282, 14.831], [-2.169, 4.281, 14.867], [0.014, 4.352, 16.197], [2.178, 2.218, 16.249], [2.182, 6.54, 16.236], [4.336, 4.356, 16.242], [-2.18, 4.548, 17.653], [-0.006, 2.378, 17.658], [0.002, 6.731, 17.676], [2.176, 4.548, 17.679], [4.345, 4.763, 19.084], [2.174, 6.929, 19.092], [2.171, 2.576, 19.082], [0.001, 4.768, 19.077]]}}, {"contact_face": "(310)", "contact_strains_percent": [3.3, -2.0], "area_angstrom2": 57.0, "formula": "Al12Ga16Sb27V51", "electron_barrier_eV": 0.5, "hole_barrier_eV": 0.35, "interface_energy_J_per_m2": 0.76, "rough_electron_barriers_at_the_semiconductors_upper_and_lower_faces_from_the_field_in_its_middle_eV": [0.73, 0.26], "k_mesh": [4, 4, 1], "largest_force_eV_per_angstrom": 0.117, "relaxation_settled": true, "thickest_mixed_layer_angstrom": 2.3, "contact_atoms": 51, "contact_atoms_over_3.6_angstrom_from_the_semiconductors": 24, "structure_from_the_learned_potential": {"lattice_angstrom": [[4.358, 4.358, 0.0], [-8.716, 4.358, 0.0], [-2.826, 2.238, 38.916]], "species": ["V", "V", "V", "V", "V", "V", "V", "V", "V", "V", "V", "V", "V", "Ga", "V", "V", "Ga", "Ga", "V", "Sb", "V", "Sb", "Sb", "Al", "Al", "Al", "Sb", "Sb", "Sb", "Ga", "Ga", "Ga", "Sb", "Sb", "Sb", "Al", "Al", "Al", "Sb", "Sb", "Sb", "Ga", "Ga", "Ga", "Sb", "Sb", "Sb", "Al", "Al", "Al", "Sb", "Sb", "Sb", "Ga", "Ga", "Ga", "Sb", "Sb", "Sb", "Al", "Al", "Al", "Sb", "Sb", "Sb", "Ga", "Ga", "Ga", "Sb", "Sb", "V", "V", "Sb", "V", "V", "V", "Ga", "V", "V", "V", "V", "V", "V", "V", "V", "V", "V", "V", "V", "V", "V", "V", "V", "V", "V", "V", "V", "V", "V", "V", "V", "V", "V", "V", "V", "V"], "cartesian_positions_angstrom": [[3.108, 3.69, -17.27], [0.926, 1.526, -17.25], [-3.455, 3.756, -17.13], [-1.298, 5.884, -17.087], [-1.564, 1.728, -16.366], [0.704, 3.958, -16.318], [-5.824, 3.9, -16.165], [-3.617, 6.082, -16.15], [-6.044, 6.25, -15.422], [-8.075, 4.124, -15.343], [-3.853, 1.98, -15.252], [-1.72, 4.054, -15.184], [2.639, 4.249, -14.61], [0.199, 2.127, -14.552], [-4.024, 4.257, -14.213], [-1.822, 6.467, -14.148], [0.206, 4.502, -13.557], [-4.363, 6.789, -13.554], [-2.216, 2.088, -13.414], [-6.422, 4.626, -13.004], [-4.404, 2.511, -12.34], [-2.233, 4.519, -12.169], [2.354, 4.118, -11.943], [-2.306, 6.965, -10.948], [-2.144, 2.159, -10.704], [-6.639, 6.156, -10.68], [-4.432, 2.235, -9.293], [-4.366, 6.515, -9.274], [-0.034, 2.153, -9.125], [-4.332, 4.367, -7.694], [-0.02, -0.053, -7.662], [-0.0, 4.401, -7.7], [-6.537, 4.358, -6.152], [2.179, 4.358, -6.152], [-2.179, 4.358, -6.152], [-2.179, 6.537, -4.608], [-6.537, 6.537, -4.608], [-2.179, 2.179, -4.608], [-4.358, 2.179, -3.064], [-4.358, 6.537, -3.064], [0.0, 2.179, -3.064], [-4.358, 4.358, -1.532], [0.0, 0.0, -1.532], [0.0, 4.358, -1.532], [-6.537, 4.358, 0.0], [2.179, 4.358, 0.0], [-2.179, 4.358, 0.0], [-2.179, 6.537, 1.544], [-6.537, 6.537, 1.544], [-2.179, 2.179, 1.544], [-4.358, 2.179, 3.088], [-4.358, 6.537, 3.088], [0.0, 2.179, 3.088], [-4.358, 4.358, 4.62], [0.0, 0.0, 4.62], [0.0, 4.358, 4.62], [-6.537, 4.358, 6.152], [2.179, 4.358, 6.152], [-2.179, 4.358, 6.152], [-2.182, 6.534, 7.669], [-6.514, 6.525, 7.707], [-2.192, 2.193, 7.713], [-4.32, 6.652, 9.24], [-0.042, 6.426, 9.238], [0.011, 2.18, 9.246], [-4.533, 4.366, 10.599], [3.733, 4.41, 10.879], [0.648, 4.308, 10.909], [-2.201, 3.561, 11.948], [-6.425, 5.971, 12.226], [2.244, 4.239, 12.994], [-0.297, 1.849, 13.037], [-2.288, 6.447, 13.076], [-4.557, 4.158, 13.259], [-2.537, 2.081, 14.109], [-4.735, 6.586, 14.222], [-0.137, 4.312, 14.16], [-7.003, 4.42, 14.303], [1.622, 2.392, 15.016], [-2.706, 4.472, 14.98], [3.796, 4.55, 15.067], [-0.469, 6.761, 15.068], [-2.898, 6.892, 16.018], [-5.073, 4.744, 16.009], [-0.705, 2.494, 15.988], [1.557, 4.719, 16.045], [-0.903, 4.917, 16.869], [-5.278, 7.099, 16.993], [-3.076, 2.755, 16.92], [-7.457, 4.949, 16.999], [-3.276, 5.145, 17.876], [1.065, 2.966, 17.928], [-5.478, 2.943, 17.883], [-1.103, 0.777, 17.958], [-5.667, 5.337, 18.9], [-1.301, 3.16, 18.822], [-3.493, 7.514, 18.909], [0.871, 5.337, 18.841], [0.664, 1.187, 19.847], [-3.673, 3.356, 19.779], [2.848, 3.368, 19.856], [-1.511, 5.519, 19.775], [-1.682, 1.384, 20.788], [-6.095, 3.564, 20.755], [0.475, 3.551, 20.768], [-3.9, 5.755, 20.784]]}, "structure_relaxed_in_r2scan": {"lattice_angstrom": [[4.358, 4.358, 0.0], [-8.716, 4.358, 0.0], [-2.939, 2.39, 38.74]], "species": ["V", "V", "V", "V", "V", "V", "V", "V", "V", "V", "V", "V", "V", "Ga", "V", "V", "Ga", "Ga", "V", "Sb", "V", "Sb", "Sb", "Al", "Al", "Al", "Sb", "Sb", "Sb", "Ga", "Ga", "Ga", "Sb", "Sb", "Sb", "Al", "Al", "Al", "Sb", "Sb", "Sb", "Ga", "Ga", "Ga", "Sb", "Sb", "Sb", "Al", "Al", "Al", "Sb", "Sb", "Sb", "Ga", "Ga", "Ga", "Sb", "Sb", "Sb", "Al", "Al", "Al", "Sb", "Sb", "Sb", "Ga", "Ga", "Ga", "Sb", "Sb", "V", "V", "Sb", "V", "V", "V", "Ga", "V", "V", "V", "V", "V", "V", "V", "V", "V", "V", "V", "V", "V", "V", "V", "V", "V", "V", "V", "V", "V", "V", "V", "V", "V", "V", "V", "V", "V"], "cartesian_positions_angstrom": [[3.165, 3.685, -17.285], [0.966, 1.547, -17.222], [-3.429, 3.81, -17.008], [-1.296, 5.9, -16.94], [-1.54, 1.739, -16.326], [0.724, 4.006, -16.271], [-5.769, 3.94, -16.082], [-3.572, 6.136, -16.03], [-5.951, 6.273, -15.433], [-8.018, 4.15, -15.327], [-3.846, 2.007, -15.158], [-1.679, 4.105, -15.085], [2.653, 4.29, -14.598], [0.234, 2.169, -14.535], [-3.912, 4.308, -14.173], [-1.812, 6.511, -14.0], [0.274, 4.552, -13.442], [-4.339, 6.877, -13.447], [-2.226, 2.058, -13.356], [-6.34, 4.752, -13.052], [-4.413, 2.625, -12.255], [-2.117, 4.406, -12.081], [2.663, 4.117, -11.918], [-2.608, 6.886, -11.232], [-2.243, 2.07, -10.617], [-6.674, 6.224, -10.681], [-4.592, 2.242, -9.342], [-4.398, 6.475, -9.247], [-0.071, 2.154, -9.114], [-4.336, 4.324, -7.69], [-0.016, -0.062, -7.663], [-0.008, 4.418, -7.712], [-6.537, 4.358, -6.152], [2.179, 4.358, -6.152], [-2.179, 4.358, -6.152], [-2.179, 6.537, -4.608], [-6.537, 6.537, -4.608], [-2.179, 2.179, -4.608], [-4.358, 2.179, -3.064], [-4.358, 6.537, -3.064], [0.0, 2.179, -3.064], [-4.358, 4.358, -1.532], [0.0, 0.0, -1.532], [0.0, 4.358, -1.532], [-6.537, 4.358, 0.0], [2.179, 4.358, 0.0], [-2.179, 4.358, 0.0], [-2.179, 6.537, 1.544], [-6.537, 6.537, 1.544], [-2.179, 2.179, 1.544], [-4.358, 2.179, 3.088], [-4.358, 6.537, 3.088], [0.0, 2.179, 3.088], [-4.358, 4.358, 4.62], [0.0, 0.0, 4.62], [0.0, 4.358, 4.62], [-6.537, 4.358, 6.152], [2.179, 4.358, 6.152], [-2.179, 4.358, 6.152], [-2.156, 6.537, 7.688], [-6.514, 6.525, 7.702], [-2.188, 2.199, 7.713], [-4.315, 6.682, 9.248], [-0.018, 6.456, 9.284], [0.015, 2.218, 9.227], [-4.478, 4.415, 10.638], [3.799, 4.465, 10.876], [0.659, 4.312, 10.933], [-2.136, 3.529, 11.961], [-6.463, 5.885, 12.232], [2.294, 4.158, 13.011], [-0.358, 1.647, 13.17], [-2.256, 6.373, 13.093], [-4.54, 4.161, 13.285], [-2.557, 2.003, 14.091], [-4.737, 6.548, 14.219], [-0.127, 4.239, 14.118], [-7.03, 4.357, 14.369], [1.62, 2.29, 15.062], [-2.721, 4.409, 14.999], [3.787, 4.451, 15.135], [-0.453, 6.694, 15.102], [-2.884, 6.812, 16.045], [-5.061, 4.668, 16.079], [-0.716, 2.445, 15.976], [1.544, 4.602, 16.036], [-0.891, 4.833, 16.808], [-5.274, 7.025, 17.026], [-3.051, 2.672, 16.872], [-7.446, 4.876, 17.046], [-3.271, 5.102, 17.833], [1.05, 2.938, 17.924], [-5.469, 2.873, 17.839], [-1.117, 0.748, 17.983], [-5.71, 5.358, 18.912], [-1.291, 3.159, 18.723], [-3.53, 7.55, 18.914], [0.864, 5.32, 18.772], [0.611, 1.268, 19.832], [-3.686, 3.399, 19.679], [2.808, 3.437, 19.876], [-1.526, 5.576, 19.686], [-1.736, 1.506, 20.725], [-6.176, 3.703, 20.667], [0.42, 3.688, 20.719], [-3.982, 5.884, 20.725]]}}, {"contact_face": "(110)", "contact_strains_percent": [3.3, -2.6], "area_angstrom2": 76.0, "formula": "Al16Ga18Sb35V79", "electron_barrier_eV": 0.39, "hole_barrier_eV": 0.46, "interface_energy_J_per_m2": 0.74, "rough_electron_barriers_at_the_semiconductors_upper_and_lower_faces_from_the_field_in_its_middle_eV": [0.47, 0.31], "k_mesh": [4, 4, 1], "largest_force_eV_per_angstrom": 0.09, "relaxation_settled": true, "thickest_mixed_layer_angstrom": 0.5, "contact_atoms": 79, "contact_atoms_over_3.6_angstrom_from_the_semiconductors": 44, "structure_from_the_learned_potential": {"lattice_angstrom": [[8.716, 0.0, 0.0], [0.0, 8.716, 0.0], [2.932, -2.752, 39.058]], "species": ["V", "V", "V", "V", "V", "V", "V", "V", "V", "V", "V", "V", "V", "V", "V", "V", "V", "V", "V", "Sb", "V", "V", "V", "V", "Ga", "Ga", "Al", "Al", "Sb", "Sb", "Al", "Sb", "Al", "Sb", "Sb", "Sb", "Sb", "Ga", "Ga", "Ga", "Ga", "Sb", "Sb", "Sb", "Sb", "Al", "Al", "Al", "Al", "Sb", "Sb", "Sb", "Sb", "Ga", "Ga", "Ga", "Ga", "Sb", "Sb", "Sb", "Sb", "Al", "Al", "Al", "Al", "Sb", "Sb", "Sb", "Sb", "Ga", "Ga", "Ga", "Ga", "Sb", "Sb", "Sb", "Sb", "Al", "Al", "Al", "Al", "Sb", "Sb", "Sb", "Sb", "Ga", "Ga", "Ga", "V", "Sb", "V", "V", "V", "Sb", "V", "Sb", "V", "Ga", "V", "V", "V", "V", "V", "V", "V", "V", "V", "V", "V", "V", "V", "V", "V", "V", "V", "V", "V", "V", "V", "V", "V", "V", "V", "V", "V", "V", "V", "V", "V", "V", "V", "V", "V", "V", "V", "V", "V", "V", "V", "V", "V", "V", "V", "V", "V", "V", "V", "V"], "cartesian_positions_angstrom": [[5.703, 7.428, -16.338], [5.68, 1.743, -16.299], [7.86, 0.261, -16.224], [1.349, 7.498, -16.209], [3.537, 6.021, -16.201], [1.326, 1.685, -16.194], [7.909, 6.025, -16.204], [3.506, 0.243, -16.2], [1.372, 4.604, -16.166], [5.716, 4.575, -16.17], [3.519, 3.129, -16.162], [7.879, 3.141, -16.138], [7.933, 7.406, -14.251], [3.5, 7.394, -14.176], [1.398, 3.207, -14.131], [5.744, 6.022, -14.124], [1.262, 0.306, -14.14], [5.637, 3.049, -14.075], [7.922, 4.599, -14.05], [5.709, 0.212, -14.072], [3.618, 4.621, -14.014], [3.397, 1.633, -14.011], [1.362, 6.157, -13.989], [7.923, 1.757, -13.976], [8.359, 8.524, -12.083], [7.343, 6.156, -11.984], [4.506, 6.076, -11.898], [0.861, 2.02, -11.868], [2.728, 8.562, -11.87], [1.861, 4.597, -11.838], [4.191, 3.0, -11.842], [6.986, 3.309, -11.704], [1.967, 6.644, -10.092], [8.228, 6.576, -9.258], [4.429, 6.452, -9.179], [3.759, 2.223, -9.202], [0.778, 2.179, -9.18], [-0.002, 0.034, -7.729], [0.022, 4.387, -7.741], [4.361, 0.017, -7.737], [4.349, 4.295, -7.656], [6.537, 8.716, -6.152], [6.537, 4.358, -6.152], [2.179, 0.0, -6.152], [2.179, 4.358, -6.152], [6.537, 6.537, -4.608], [6.537, 2.179, -4.608], [2.179, 6.537, -4.608], [2.179, 2.179, -4.608], [8.716, 6.537, -3.064], [0.0, 2.179, -3.064], [4.358, 6.537, -3.064], [4.358, 2.179, -3.064], [0.0, 0.0, -1.532], [0.0, 4.358, -1.532], [4.358, 0.0, -1.532], [4.358, 4.358, -1.532], [6.537, 8.716, 0.0], [6.537, 4.358, 0.0], [2.179, 0.0, 0.0], [2.179, 4.358, 0.0], [6.537, 6.537, 1.544], [6.537, 2.179, 1.544], [2.179, 6.537, 1.544], [2.179, 2.179, 1.544], [8.716, 6.537, 3.088], [0.0, 2.179, 3.088], [4.358, 6.537, 3.088], [4.358, 2.179, 3.088], [0.0, 0.0, 4.62], [0.0, 4.358, 4.62], [4.358, 0.0, 4.62], [4.358, 4.358, 4.62], [6.537, 8.716, 6.152], [6.537, 4.358, 6.152], [2.179, 0.0, 6.152], [2.179, 4.358, 6.152], [6.878, 6.566, 7.656], [6.518, 2.158, 7.792], [1.947, 6.549, 7.609], [2.153, 2.168, 7.789], [4.401, 6.258, 8.441], [4.313, 1.928, 9.466], [-0.027, 2.231, 9.403], [0.14, 7.166, 9.518], [7.737, 4.741, 10.092], [5.181, 4.536, 10.164], [3.978, 7.902, 10.283], [-0.128, 8.894, 11.848], [2.098, 4.885, 12.058], [4.325, 6.183, 12.262], [-0.052, 3.353, 12.122], [-0.152, 6.228, 12.15], [2.03, 1.674, 12.233], [4.235, 3.262, 12.155], [6.521, 1.897, 12.273], [2.075, 7.642, 12.225], [6.416, 7.515, 12.255], [6.463, 4.712, 12.317], [4.332, 0.436, 12.27], [4.248, 4.736, 14.317], [-0.08, 1.812, 14.277], [-0.12, 7.646, 14.283], [-0.067, 4.731, 14.329], [4.298, 7.635, 14.318], [2.072, 6.258, 14.418], [2.067, 3.289, 14.448], [4.271, 1.836, 14.351], [6.46, 6.133, 14.447], [6.478, 3.343, 14.498], [2.087, 0.284, 14.467], [6.464, 0.344, 14.488], [6.452, 1.827, 16.487], [2.093, 1.816, 16.484], [-0.061, 3.27, 16.46], [6.452, 4.735, 16.52], [4.251, 3.279, 16.458], [2.088, 4.743, 16.482], [-0.088, 6.182, 16.479], [6.452, 7.627, 16.501], [4.267, 6.186, 16.476], [2.085, 7.633, 16.512], [-0.1, 0.378, 16.436], [4.282, 0.368, 16.471], [6.45, 3.275, 18.6], [2.1, 3.276, 18.602], [-0.079, 4.736, 18.608], [6.447, 6.187, 18.594], [4.265, 4.73, 18.618], [2.091, 6.189, 18.592], [-0.093, 7.647, 18.615], [6.446, 0.381, 18.607], [4.273, 7.644, 18.63], [2.096, 0.382, 18.602], [-0.082, 1.824, 18.626], [4.272, 1.826, 18.621], [6.447, 4.746, 20.728], [2.103, 4.745, 20.717], [-0.09, 6.203, 20.714], [6.438, 7.642, 20.737], [4.263, 6.189, 20.728], [2.095, 7.647, 20.746], [-0.09, 0.405, 20.731], [6.447, 1.832, 20.742], [4.278, 0.384, 20.757], [2.115, 1.827, 20.745], [-0.076, 3.265, 20.695], [4.281, 3.272, 20.735]]}, "structure_relaxed_in_r2scan": {"lattice_angstrom": [[8.716, 0.0, 0.0], [0.0, 8.716, 0.0], [2.922, -2.767, 38.945]], "species": ["V", "V", "V", "V", "V", "V", "V", "V", "V", "V", "V", "V", "V", "V", "V", "V", "V", "V", "V", "Sb", "V", "V", "V", "V", "Ga", "Ga", "Al", "Al", "Sb", "Sb", "Al", "Sb", "Al", "Sb", "Sb", "Sb", "Sb", "Ga", "Ga", "Ga", "Ga", "Sb", "Sb", "Sb", "Sb", "Al", "Al", "Al", "Al", "Sb", "Sb", "Sb", "Sb", "Ga", "Ga", "Ga", "Ga", "Sb", "Sb", "Sb", "Sb", "Al", "Al", "Al", "Al", "Sb", "Sb", "Sb", "Sb", "Ga", "Ga", "Ga", "Ga", "Sb", "Sb", "Sb", "Sb", "Al", "Al", "Al", "Al", "Sb", "Sb", "Sb", "Sb", "Ga", "Ga", "Ga", "V", "Sb", "V", "V", "V", "Sb", "V", "Sb", "V", "Ga", "V", "V", "V", "V", "V", "V", "V", "V", "V", "V", "V", "V", "V", "V", "V", "V", "V", "V", "V", "V", "V", "V", "V", "V", "V", "V", "V", "V", "V", "V", "V", "V", "V", "V", "V", "V", "V", "V", "V", "V", "V", "V", "V", "V", "V", "V", "V", "V", "V", "V"], "cartesian_positions_angstrom": [[5.713, 7.406, -16.357], [5.673, 1.733, -16.319], [7.874, 0.26, -16.231], [1.362, 7.502, -16.2], [3.549, 6.01, -16.226], [1.329, 1.689, -16.214], [7.927, 6.007, -16.215], [3.505, 0.229, -16.21], [1.381, 4.603, -16.191], [5.731, 4.555, -16.166], [3.513, 3.14, -16.187], [7.892, 3.144, -16.149], [7.94, 7.376, -14.297], [3.496, 7.354, -14.205], [1.391, 3.19, -14.161], [5.745, 5.942, -14.098], [1.284, 0.348, -14.158], [5.603, 3.052, -14.087], [7.957, 4.59, -14.039], [5.708, 0.2, -14.059], [3.605, 4.609, -14.043], [3.398, 1.675, -14.051], [1.366, 6.182, -14.015], [7.934, 1.748, -14.02], [8.507, 8.427, -12.123], [7.313, 6.202, -11.978], [4.449, 6.082, -11.907], [0.816, 2.025, -11.896], [2.816, 8.61, -11.898], [1.793, 4.634, -11.86], [4.157, 3.018, -11.857], [6.964, 3.273, -11.757], [1.954, 6.699, -10.127], [8.217, 6.561, -9.252], [4.405, 6.464, -9.174], [3.764, 2.251, -9.204], [0.807, 2.16, -9.178], [0.006, 0.019, -7.711], [0.025, 4.371, -7.743], [4.351, 0.029, -7.735], [4.342, 4.313, -7.636], [6.537, 8.716, -6.152], [6.537, 4.358, -6.152], [2.179, 0.0, -6.152], [2.179, 4.358, -6.152], [6.537, 6.537, -4.608], [6.537, 2.179, -4.608], [2.179, 6.537, -4.608], [2.179, 2.179, -4.608], [8.716, 6.537, -3.064], [0.0, 2.179, -3.064], [4.358, 6.537, -3.064], [4.358, 2.179, -3.064], [0.0, 0.0, -1.532], [0.0, 4.358, -1.532], [4.358, 0.0, -1.532], [4.358, 4.358, -1.532], [6.537, 8.716, 0.0], [6.537, 4.358, 0.0], [2.179, 0.0, 0.0], [2.179, 4.358, 0.0], [6.537, 6.537, 1.544], [6.537, 2.179, 1.544], [2.179, 6.537, 1.544], [2.179, 2.179, 1.544], [8.716, 6.537, 3.088], [0.0, 2.179, 3.088], [4.358, 6.537, 3.088], [4.358, 2.179, 3.088], [0.0, 0.0, 4.62], [0.0, 4.358, 4.62], [4.358, 0.0, 4.62], [4.358, 4.358, 4.62], [6.537, 8.716, 6.152], [6.537, 4.358, 6.152], [2.179, 0.0, 6.152], [2.179, 4.358, 6.152], [6.857, 6.576, 7.669], [6.514, 2.156, 7.816], [1.924, 6.553, 7.638], [2.147, 2.171, 7.814], [4.389, 6.251, 8.471], [4.312, 1.936, 9.482], [-0.03, 2.199, 9.428], [0.1, 7.171, 9.536], [7.774, 4.706, 10.139], [5.174, 4.538, 10.211], [4.115, 7.906, 10.348], [-0.134, 8.921, 11.847], [2.096, 4.909, 12.031], [4.315, 6.191, 12.367], [-0.024, 3.34, 12.203], [-0.147, 6.25, 12.198], [2.038, 1.657, 12.249], [4.241, 3.282, 12.246], [6.516, 1.911, 12.287], [2.058, 7.637, 12.242], [6.422, 7.526, 12.313], [6.472, 4.702, 12.351], [4.324, 0.432, 12.37], [4.25, 4.74, 14.376], [-0.08, 1.805, 14.312], [-0.134, 7.649, 14.304], [-0.058, 4.748, 14.377], [4.292, 7.631, 14.373], [2.06, 6.292, 14.424], [2.045, 3.294, 14.479], [4.263, 1.846, 14.402], [6.473, 6.119, 14.472], [6.485, 3.352, 14.542], [2.088, 0.273, 14.514], [6.469, 0.367, 14.536], [6.46, 1.826, 16.501], [2.087, 1.827, 16.494], [-0.061, 3.266, 16.459], [6.458, 4.744, 16.516], [4.254, 3.269, 16.446], [2.084, 4.746, 16.48], [-0.082, 6.184, 16.474], [6.463, 7.62, 16.495], [4.259, 6.183, 16.46], [2.07, 7.629, 16.505], [-0.091, 0.394, 16.433], [4.269, 0.369, 16.461], [6.443, 3.274, 18.561], [2.1, 3.281, 18.568], [-0.073, 4.741, 18.551], [6.438, 6.18, 18.552], [4.257, 4.721, 18.552], [2.103, 6.181, 18.547], [-0.099, 7.64, 18.568], [6.44, 0.379, 18.57], [4.28, 7.638, 18.574], [2.099, 0.369, 18.556], [-0.078, 1.82, 18.593], [4.266, 1.819, 18.574], [6.45, 4.734, 20.658], [2.104, 4.744, 20.634], [-0.089, 6.177, 20.635], [6.438, 7.64, 20.654], [4.265, 6.18, 20.641], [2.084, 7.636, 20.674], [-0.087, 0.394, 20.668], [6.44, 1.813, 20.658], [4.267, 0.372, 20.684], [2.116, 1.812, 20.674], [-0.081, 3.254, 20.631], [4.288, 3.272, 20.669]]}}, {"contact_face": "(110)", "contact_strains_percent": [3.3, -2.6], "area_angstrom2": 76.0, "formula": "Al16Ga20Sb37V82", "electron_barrier_eV": 0.6, "hole_barrier_eV": 0.25, "interface_energy_J_per_m2": 0.98, "rough_electron_barriers_at_the_semiconductors_upper_and_lower_faces_from_the_field_in_its_middle_eV": [0.69, 0.51], "k_mesh": [4, 2, 1], "largest_force_eV_per_angstrom": 0.098, "relaxation_settled": true, "thickest_mixed_layer_angstrom": 0.2, "contact_atoms": 82, "contact_atoms_over_3.6_angstrom_from_the_semiconductors": 50, "structure_from_the_learned_potential": {"lattice_angstrom": [[4.358, 4.358, 0.0], [-8.716, 8.716, 0.0], [2.348, 1.838, 41.365]], "species": ["V", "V", "V", "V", "V", "V", "V", "V", "V", "V", "V", "V", "V", "V", "V", "V", "V", "V", "V", "V", "V", "V", "V", "V", "Ga", "Ga", "Ga", "Sb", "Sb", "Sb", "V", "Sb", "Sb", "Al", "Al", "Al", "Al", "Sb", "Sb", "Sb", "Sb", "Ga", "Ga", "Ga", "Ga", "Sb", "Sb", "Sb", "Sb", "Al", "Al", "Al", "Al", "Sb", "Sb", "Sb", "Sb", "Ga", "Ga", "Ga", "Ga", "Sb", "Sb", "Sb", "Sb", "Al", "Al", "Al", "Al", "Sb", "Sb", "Sb", "Sb", "Ga", "Ga", "Ga", "Ga", "Sb", "Sb", "Sb", "Sb", "Al", "Al", "Al", "Al", "Sb", "Sb", "Sb", "Sb", "Ga", "Ga", "Ga", "Ga", "Ga", "Sb", "V", "V", "Sb", "V", "Sb", "V", "V", "Sb", "V", "V", "V", "V", "V", "V", "V", "V", "V", "V", "V", "V", "V", "V", "V", "V", "V", "V", "V", "V", "V", "V", "V", "V", "V", "V", "V", "V", "V", "V", "V", "V", "V", "V", "V", "V", "V", "V", "V", "V", "V", "V", "V", "V", "V", "V", "V", "V", "V", "V", "V", "V"], "cartesian_positions_angstrom": [[-1.662, 6.227, -17.36], [-3.851, 4.046, -17.345], [-1.296, 3.66, -17.334], [0.885, 5.856, -17.313], [-2.031, 8.759, -17.292], [-4.575, 9.11, -17.273], [-6.769, 6.926, -17.263], [-7.143, 9.479, -17.246], [1.232, 3.309, -17.254], [-4.22, 6.576, -17.266], [-0.949, 1.123, -17.239], [-4.953, 11.658, -17.23], [-2.714, 5.101, -15.32], [-5.7, 8.007, -15.24], [-2.417, 2.606, -15.249], [-0.248, 4.82, -15.251], [-6.051, 10.532, -15.192], [-0.555, 7.356, -15.2], [-3.466, 10.133, -15.158], [-3.041, 7.638, -15.164], [-8.206, 8.399, -15.096], [2.244, 4.386, -15.104], [0.142, 2.277, -15.099], [-5.29, 5.457, -15.094], [-1.651, 6.11, -13.157], [-6.556, 6.773, -13.094], [-7.202, 9.544, -12.956], [-1.364, 1.522, -12.951], [-5.033, 11.655, -12.936], [-4.425, 8.542, -12.949], [-1.862, 8.631, -12.937], [-3.566, 4.074, -12.924], [0.451, 4.048, -12.806], [-6.628, 10.772, -10.814], [-2.148, 7.235, -10.755], [-2.124, 10.089, -10.703], [-2.281, 2.648, -10.684], [-4.368, 10.787, -9.281], [-4.331, 6.536, -9.296], [-0.05, 2.262, -9.205], [-0.063, 6.547, -9.21], [0.029, 8.75, -7.705], [-4.386, 8.668, -7.688], [-0.009, -0.038, -7.748], [0.006, 4.388, -7.644], [-2.179, 8.716, -6.152], [-6.537, 8.716, -6.152], [2.179, 4.358, -6.152], [-2.179, 4.358, -6.152], [-2.179, 6.537, -4.608], [-2.179, 10.896, -4.608], [2.179, 2.179, -4.608], [2.179, 6.537, -4.608], [0.0, 6.537, -3.064], [-4.358, 6.537, -3.064], [-4.358, 10.896, -3.064], [0.0, 2.179, -3.064], [0.0, 8.716, -1.532], [-4.358, 8.716, -1.532], [0.0, 0.0, -1.532], [0.0, 4.358, -1.532], [-2.179, 8.716, 0.0], [-6.537, 8.716, 0.0], [2.179, 4.358, 0.0], [-2.179, 4.358, 0.0], [-2.179, 6.537, 1.544], [-2.179, 10.896, 1.544], [2.179, 2.179, 1.544], [2.179, 6.537, 1.544], [0.0, 6.537, 3.088], [-4.358, 6.537, 3.088], [-4.358, 10.896, 3.088], [0.0, 2.179, 3.088], [0.0, 8.716, 4.62], [-4.358, 8.716, 4.62], [0.0, 0.0, 4.62], [0.0, 4.358, 4.62], [-2.179, 8.716, 6.152], [-6.537, 8.716, 6.152], [2.179, 4.358, 6.152], [-2.179, 4.358, 6.152], [-1.989, 6.575, 7.621], [-2.237, 10.892, 7.729], [2.044, 2.134, 7.655], [2.149, 6.54, 7.785], [-4.204, 6.664, 9.016], [-4.536, 10.754, 9.215], [-0.014, 6.813, 9.377], [0.004, 1.999, 9.367], [-3.879, 4.84, 10.891], [3.851, 4.144, 10.948], [-4.182, 8.58, 10.988], [-1.158, 5.026, 11.084], [1.117, 3.708, 11.115], [-6.587, 6.721, 11.323], [2.48, 4.088, 13.201], [-2.716, 4.855, 13.222], [-2.091, 2.311, 13.227], [0.422, 1.75, 13.262], [-5.736, 10.28, 13.294], [-3.238, 7.297, 13.274], [-5.154, 5.184, 13.292], [-0.682, 6.911, 13.304], [-0.013, 4.261, 13.358], [-3.212, 9.737, 13.395], [-3.732, 12.33, 13.404], [-5.504, 7.695, 13.466], [-0.769, 0.803, 15.419], [1.416, 2.975, 15.442], [0.988, 5.461, 15.448], [-3.669, 3.691, 15.456], [-4.071, 6.19, 15.481], [-1.896, 8.366, 15.491], [-6.59, 6.566, 15.517], [-4.409, 8.768, 15.524], [-1.083, 3.356, 15.524], [-7.006, 9.129, 15.547], [-1.587, 5.77, 15.546], [-4.721, 11.402, 15.576], [-5.153, 5.122, 17.629], [-5.5, 7.685, 17.648], [-2.235, 2.224, 17.587], [-2.616, 4.754, 17.648], [-2.964, 7.306, 17.641], [-3.321, 9.852, 17.653], [-8.042, 8.063, 17.673], [0.319, 1.88, 17.619], [-0.042, 4.411, 17.642], [-0.418, 6.946, 17.602], [-5.861, 10.252, 17.643], [2.492, 4.072, 17.608], [-4.059, 6.233, 19.782], [-4.416, 8.778, 19.794], [-1.132, 3.313, 19.772], [-1.506, 5.868, 19.776], [-1.875, 8.412, 19.779], [-6.592, 6.594, 19.799], [-6.958, 9.145, 19.792], [1.408, 2.962, 19.786], [1.045, 5.496, 19.761], [-3.686, 3.681, 19.764], [-4.777, 11.326, 19.795], [-0.78, 0.789, 19.787], [-2.966, 7.331, 21.918], [-3.33, 9.867, 21.942], [-0.038, 4.404, 21.906], [-0.419, 6.962, 21.89], [-5.146, 5.15, 21.916], [-5.507, 7.693, 21.942], [-5.872, 10.231, 21.957], [2.499, 4.044, 21.942], [-2.218, 2.23, 21.907], [-2.595, 4.786, 21.893], [-8.046, 8.05, 21.947], [0.322, 1.865, 21.942]]}, "structure_relaxed_in_r2scan": {"lattice_angstrom": [[4.358, 4.358, 0.0], [-8.716, 8.716, 0.0], [2.331, 1.838, 41.278]], "species": ["V", "V", "V", "V", "V", "V", "V", "V", "V", "V", "V", "V", "V", "V", "V", "V", "V", "V", "V", "V", "V", "V", "V", "V", "Ga", "Ga", "Ga", "Sb", "Sb", "Sb", "V", "Sb", "Sb", "Al", "Al", "Al", "Al", "Sb", "Sb", "Sb", "Sb", "Ga", "Ga", "Ga", "Ga", "Sb", "Sb", "Sb", "Sb", "Al", "Al", "Al", "Al", "Sb", "Sb", "Sb", "Sb", "Ga", "Ga", "Ga", "Ga", "Sb", "Sb", "Sb", "Sb", "Al", "Al", "Al", "Al", "Sb", "Sb", "Sb", "Sb", "Ga", "Ga", "Ga", "Ga", "Sb", "Sb", "Sb", "Sb", "Al", "Al", "Al", "Al", "Sb", "Sb", "Sb", "Sb", "Ga", "Ga", "Ga", "Ga", "Ga", "Sb", "V", "V", "Sb", "V", "Sb", "V", "V", "Sb", "V", "V", "V", "V", "V", "V", "V", "V", "V", "V", "V", "V", "V", "V", "V", "V", "V", "V", "V", "V", "V", "V", "V", "V", "V", "V", "V", "V", "V", "V", "V", "V", "V", "V", "V", "V", "V", "V", "V", "V", "V", "V", "V", "V", "V", "V", "V", "V", "V", "V", "V", "V"], "cartesian_positions_angstrom": [[-1.633, 6.238, -17.435], [-3.832, 4.052, -17.386], [-1.28, 3.649, -17.304], [0.904, 5.869, -17.288], [-2.007, 8.747, -17.31], [-4.589, 9.114, -17.302], [-6.802, 6.915, -17.298], [-7.175, 9.485, -17.249], [1.263, 3.297, -17.212], [-4.186, 6.56, -17.282], [-0.93, 1.098, -17.198], [-4.973, 11.673, -17.229], [-2.709, 5.111, -15.375], [-5.726, 8.002, -15.339], [-2.478, 2.604, -15.194], [-0.26, 4.886, -15.299], [-6.07, 10.518, -15.165], [-0.553, 7.378, -15.199], [-3.473, 10.124, -15.181], [-3.018, 7.626, -15.193], [-8.195, 8.379, -15.107], [2.255, 4.333, -15.073], [0.215, 2.244, -15.066], [-5.252, 5.463, -15.117], [-1.688, 6.117, -13.138], [-6.593, 6.799, -13.123], [-7.227, 9.531, -12.9], [-1.33, 1.53, -12.91], [-5.057, 11.624, -12.923], [-4.439, 8.446, -13.018], [-1.905, 8.662, -12.983], [-3.622, 4.148, -12.93], [0.385, 4.143, -12.81], [-6.637, 10.626, -10.721], [-2.16, 7.234, -10.777], [-2.123, 10.081, -10.724], [-2.279, 2.636, -10.675], [-4.352, 10.789, -9.265], [-4.336, 6.542, -9.294], [-0.07, 2.263, -9.165], [-0.077, 6.565, -9.206], [0.029, 8.763, -7.691], [-4.379, 8.669, -7.674], [-0.016, -0.04, -7.72], [0.01, 4.403, -7.634], [-2.179, 8.716, -6.152], [-6.537, 8.716, -6.152], [2.179, 4.358, -6.152], [-2.179, 4.358, -6.152], [-2.179, 6.537, -4.608], [-2.179, 10.896, -4.608], [2.179, 2.179, -4.608], [2.179, 6.537, -4.608], [0.0, 6.537, -3.064], [-4.358, 6.537, -3.064], [-4.358, 10.896, -3.064], [0.0, 2.179, -3.064], [0.0, 8.716, -1.532], [-4.358, 8.716, -1.532], [0.0, 0.0, -1.532], [0.0, 4.358, -1.532], [-2.179, 8.716, 0.0], [-6.537, 8.716, 0.0], [2.179, 4.358, 0.0], [-2.179, 4.358, 0.0], [-2.179, 6.537, 1.544], [-2.179, 10.896, 1.544], [2.179, 2.179, 1.544], [2.179, 6.537, 1.544], [0.0, 6.537, 3.088], [-4.358, 6.537, 3.088], [-4.358, 10.896, 3.088], [0.0, 2.179, 3.088], [0.0, 8.716, 4.62], [-4.358, 8.716, 4.62], [0.0, 0.0, 4.62], [0.0, 4.358, 4.62], [-2.179, 8.716, 6.152], [-6.537, 8.716, 6.152], [2.179, 4.358, 6.152], [-2.179, 4.358, 6.152], [-2.012, 6.578, 7.645], [-2.225, 10.891, 7.715], [2.076, 2.141, 7.665], [2.147, 6.543, 7.793], [-4.228, 6.662, 9.058], [-4.5, 10.772, 9.249], [-0.01, 6.805, 9.396], [0.015, 2.013, 9.37], [-3.808, 4.79, 10.882], [3.819, 4.192, 10.984], [-4.143, 8.6, 11.012], [-1.137, 4.973, 11.065], [1.11, 3.649, 11.175], [-6.567, 6.72, 11.352], [2.508, 4.115, 13.253], [-2.747, 4.882, 13.255], [-2.103, 2.339, 13.222], [0.442, 1.754, 13.326], [-5.704, 10.303, 13.379], [-3.332, 7.285, 13.316], [-5.157, 5.172, 13.32], [-0.744, 6.885, 13.281], [0.004, 4.233, 13.412], [-3.162, 9.706, 13.438], [-3.704, 12.306, 13.407], [-5.524, 7.693, 13.528], [-0.754, 0.833, 15.428], [1.46, 2.983, 15.458], [0.987, 5.47, 15.452], [-3.715, 3.676, 15.448], [-4.12, 6.169, 15.54], [-1.943, 8.339, 15.518], [-6.57, 6.528, 15.588], [-4.4, 8.755, 15.579], [-1.117, 3.376, 15.541], [-7.002, 9.146, 15.589], [-1.64, 5.747, 15.555], [-4.686, 11.42, 15.638], [-5.176, 5.088, 17.659], [-5.503, 7.672, 17.677], [-2.235, 2.221, 17.552], [-2.636, 4.717, 17.654], [-2.986, 7.249, 17.665], [-3.318, 9.829, 17.676], [-8.031, 8.097, 17.676], [0.339, 1.92, 17.58], [-0.045, 4.41, 17.606], [-0.46, 6.921, 17.592], [-5.855, 10.288, 17.643], [2.5, 4.105, 17.579], [-4.078, 6.2, 19.755], [-4.435, 8.786, 19.775], [-1.095, 3.293, 19.727], [-1.517, 5.843, 19.725], [-1.9, 8.384, 19.748], [-6.626, 6.582, 19.784], [-6.975, 9.175, 19.749], [1.428, 2.976, 19.75], [1.078, 5.46, 19.694], [-3.701, 3.654, 19.691], [-4.796, 11.378, 19.736], [-0.77, 0.817, 19.747], [-2.977, 7.318, 21.869], [-3.358, 9.852, 21.898], [-0.007, 4.384, 21.866], [-0.406, 6.954, 21.8], [-5.156, 5.142, 21.851], [-5.532, 7.69, 21.893], [-5.907, 10.257, 21.901], [2.501, 4.056, 21.935], [-2.184, 2.212, 21.846], [-2.582, 4.782, 21.822], [-8.081, 8.062, 21.902], [0.321, 1.871, 21.902]]}}], "notes_on_the_results": {"notes": ["in 1 of its 4 cells the two crystals have mixed, so the interface isn't abrupt: the barrier there is that of the mixed layer found, and not of the contact's own crystal and face, and the interface energy includes the heat of that reaction, as far as this thin cell and short search let it go", "along (001) this ordered alloy is a stack of pure planes, and the search tried only three of each face's four endings, so which parent compound's layer meets the contact, and a surplus of up to a plane, may come from that limit or from only a slight preference"]}, "run_times": ["structure search with the learned potential PET-MAD, 6 runs (68 to 226 atoms): 358 to 1,120 s each on 16 vCPUs (AMD EPYC).", "r²SCAN relaxation in our DFT code, 4 runs (68 to 155 atoms): 186 to 428 s each on 16 vCPUs (AMD EPYC, Intel Xeon).", "r²SCAN single point in our DFT code (68 atoms): 211 s on 16 vCPUs (AMD EPYC).", "r²SCAN single point in our DFT code, 2 runs (106 to 155 atoms): 239 to 335 s each on 16 vCPUs (AMD EPYC, Intel Xeon).", "r²SCAN single point in our DFT code (148 atoms): 173 s on 60 vCPUs (AMD EPYC)."]}